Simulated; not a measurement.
{"material": "amorphous Ge₄₂Se₅₈", "family": "infrared chalcogenide glasses", "design": {"base": "Ge", "second": "Se", "second_percent": 58, "third": null, "third_percent": 0, "fourth": null, "fourth_percent": 0}, "nominal_atomic_percent": {"Ge": 42.0, "Se": 58.0}, "method": "One cell of this glass, which learned potentials quenched from the melt and DFT then relaxed. One cell's values scatter about the glass's. The melts were cooled under a load, which was chosen to bring six trial glasses near their measured densities. So fast a quench leaves more disorder than a real glass has, and the composition may really crystallise or unmix. VASP then calculated the cells in r²SCAN+rVV10 at one k-point, without spin. A cell counts as relaxed if no force is over 0.15 eV/Å. A learned potential proposes how the ions follow a strain or a field, and directions in which it slides are pinned. That can leave one cell's modulus a fifth too high. The moduli are Voigt's averages, an upper bound. Neighbours are counted within 0.4 Å of the sum of their covalent radii but not across four-membered rings, and their means are over the atoms. The mean bond length averages each kind of bond's median. The formation energy is from the elements' crystals and molecules, whose runs had their own cutoff and k-meshes, with no correction. The electrons' responses are plain r²SCAN's. The spectrum is of independent electrons on a finer mesh, with the empty bands raised by HSE06's shift. Tauc's line is fitted where α is 100,000 to 400,000 per cm. The index is at 1550 nm, from that spectrum alone. The index leaves out the defects' absorption, below the Tauc gap or under 0.25 eV in r²SCAN. A nearly gapless cell's index can be a fifth from the others'.", "check_against_measurements": {"summary": "Against measurements on chalcogenide films and glasses, this method's mean error, and its root-mean-square error in a change, were: density 3% low and 4% (32 cases, and 1 with no value); Young's modulus 14% low and 20% (32 cases); index 7% high and 11% (18 cases); dielectric constant κ 4% high and 24% (8 cases, and 2 with no value); Tauc gap 22% low and 29% (27 cases). Over amorphous materials of all sorts, they were 1% high and 2% for 50 bond lengths, and 1% high and 13% for 53 coordination numbers. Between like materials the Tauc gap did no better than predicting no change. There were too few cases to judge dielectric constant κ. No formation energy or thermal conductivity was compared.", "properties": {"density": {"bar": "met", "least_change_taken_as_resolved": "10%"}, "Young's modulus": {"bar": "missed, with an error in a change of 20%, against a bar of 13% and 44% for predicting no change", "least_change_taken_as_resolved": "22%"}, "refractive index": {"bar": "missed, with an error in a change of 11%, against a bar of 3.5% and 22% for predicting no change", "least_change_taken_as_resolved": "13%"}, "mean bond length": {"bar": "missed, with an error in a change of 2.7% among films, against a bar of 2% and 22% for predicting no change", "least_change_taken_as_resolved": "4%"}, "mean coordination number": {"bar": "missed, with an error in a change of 13% (15% among films), against a bar of 10% and 69% for predicting no change", "least_change_taken_as_resolved": "17%"}}, "failed": {"Tauc gap, between like materials": "an error in a change of 29%, against a bar of 9% and 24% for predicting no change"}}, "atoms_in_the_cell": {"Ge": 42, "Se": 58}, "density_g_per_cm3": 4.504, "youngs_modulus_gpa": 20.897, "mean_coordination": 2.84, "mean_bond_length_angstrom": 2.425, "formation_energy_ev_per_atom": -0.171, "static_dielectric_constant": 12.914, "refractive_index": 2.82, "tauc_gap_ev": 1.363, "bulk_modulus_gpa": 15.997, "shear_modulus_gpa": 8.148, "electronic_dielectric_constant": 7.564, "hse06_gap_between_levels_at_gamma_ev": 1.626, "failures": [], "structure_from_the_learned_potential": {"cubic_cell_side_angstrom": 14.041, "positions_angstrom": {"Ge": [[2.583, 0.719, 4.462], [7.211, 2.883, 7.591], [10.221, 13.493, 13.375], [13.449, 6.329, 12.078], [10.377, 1.412, 9.381], [2.802, 3.46, 12.286], [2.357, 8.348, 11.374], [13.659, 2.21, 11.403], [8.603, 11.681, 10.597], [9.727, 12.95, 3.867], [0.587, 13.169, 0.713], [13.769, 4.436, 0.96], [3.799, 11.979, 5.483], [4.711, 8.697, 8.619], [4.207, 6.024, 3.015], [13.829, 7.327, 6.035], [5.905, 5.334, 9.561], [9.905, 9.444, 0.162], [1.631, 4.265, 4.852], [6.574, 9.364, 13.763], [13.263, 10.506, 13.428], [11.033, 12.92, 1.681], [8.103, 4.657, 4.786], [3.081, 0.157, 8.009], [6.292, 4.214, 1.009], [2.916, 0.182, 0.767], [11.238, 5.305, 3.324], [11.063, 12.294, 7.091], [11.175, 4.633, 9.777], [0.466, 11.114, 7.143], [2.861, 13.96, 11.452], [7.292, 11.424, 5.034], [0.853, 5.68, 2.883], [3.145, 10.746, 13.977], [7.251, 6.236, 6.497], [7.235, 8.062, 10.908], [7.623, 5.603, 2.587], [7.887, 1.83, 0.131], [6.203, 1.453, 10.441], [13.29, 8.515, 9.287], [11.405, 1.706, 13.17], [7.272, 9.464, 8.119]], "Se": [[13.122, 14.037, 2.324], [7.354, 13.359, 3.685], [7.18, 3.771, 12.91], [4.134, 5.134, 0.798], [0.846, 5.355, 6.821], [9.701, 6.491, 1.884], [1.109, 10.782, 1.244], [1.36, 7.117, 13.176], [13.345, 12.86, 6.185], [7.788, 13.738, 13.212], [1.028, 2.054, 5.643], [8.411, 8.237, 6.35], [12.045, 5.542, 13.789], [12.985, 7.056, 3.664], [4.344, 8.797, 0.45], [7.237, 2.529, 5.258], [9.991, 2.778, 11.315], [2.866, 11.579, 7.703], [4.774, 13.53, 9.798], [4.533, 12.473, 0.774], [4.02, 4.325, 4.695], [13.681, 4.597, 10.423], [5.041, 2.981, 8.621], [1.155, 9.252, 5.748], [2.376, 7.513, 3.089], [1.972, 2.011, 10.316], [6.425, 10.376, 11.585], [9.258, 9.532, 9.544], [6.374, 2.034, 1.943], [2.355, 10.722, 11.692], [10.477, 0.247, 5.66], [1.442, 7.619, 9.302], [9.965, 2.291, 1.071], [13.5, 10.851, 9.293], [8.042, 0.905, 8.592], [8.277, 4.899, 8.368], [12.001, 7.979, 11.195], [6.161, 7.329, 3.35], [11.645, 2.864, 8.073], [9.465, 10.618, 4.491], [0.793, 2.651, 13.664], [10.394, 4.716, 5.426], [7.185, 11.787, 7.377], [4.499, 7.413, 10.872], [3.054, 1.85, 2.466], [11.755, 10.611, 1.572], [13.516, 12.939, 12.726], [10.357, 11.27, 12.373], [1.979, 12.507, 4.055], [4.618, 0.221, 5.83], [12.529, 3.372, 2.713], [7.584, 7.302, 13.257], [11.987, 7.675, 7.464], [4.13, 1.446, 13.075], [5.014, 6.438, 7.453], [5.182, 10.301, 4.551], [7.925, 10.452, 1.28], [11.199, 13.316, 9.545]]}}, "structure_relaxed_by_dft": {"cubic_cell_side_angstrom": 14.117, "positions_angstrom": {"Ge": [[2.62, 0.747, 4.342], [7.322, 2.979, 7.734], [10.416, 13.516, 13.418], [13.341, 6.122, 12.341], [10.429, 1.388, 9.309], [2.57, 3.869, 11.422], [2.319, 8.038, 11.67], [13.913, 2.111, 10.726], [8.86, 12.116, 10.533], [9.87, 12.99, 3.747], [0.669, 13.028, 0.933], [13.813, 4.024, 1.19], [3.804, 12.151, 5.586], [5.013, 8.716, 9.434], [4.099, 5.992, 3.023], [13.746, 7.212, 6.207], [5.874, 5.311, 9.787], [9.988, 9.434, 0.041], [1.432, 4.291, 4.759], [6.591, 9.469, 13.778], [13.488, 10.393, 13.529], [11.201, 12.887, 1.625], [7.998, 4.856, 4.971], [2.883, 0.06, 8.503], [6.461, 4.29, 1.041], [2.814, 0.089, 0.548], [11.176, 5.551, 3.618], [11.089, 12.147, 7.0], [11.21, 4.589, 9.788], [0.593, 10.9, 7.304], [2.631, 0.66, 12.197], [7.347, 11.688, 4.907], [0.57, 5.772, 2.863], [3.165, 10.629, 0.022], [7.211, 6.416, 6.714], [7.181, 8.847, 10.773], [7.588, 5.731, 2.735], [8.209, 1.906, 0.111], [6.037, 1.487, 10.649], [13.413, 8.389, 9.539], [11.73, 1.58, 13.038], [7.131, 9.79, 7.828]], "Se": [[13.218, 13.952, 2.441], [7.546, 13.595, 3.549], [7.65, 4.0, 13.124], [4.243, 5.068, 0.829], [0.516, 5.127, 6.819], [9.675, 6.656, 2.085], [1.149, 10.587, 1.369], [1.155, 6.95, 13.453], [13.442, 12.541, 6.239], [7.98, 13.877, 13.277], [0.9, 2.012, 5.372], [8.412, 8.366, 6.263], [12.016, 5.212, 14.02], [12.915, 7.294, 3.879], [4.485, 8.765, 0.595], [7.226, 2.691, 5.382], [10.111, 2.668, 11.319], [3.008, 11.303, 7.703], [4.847, 13.622, 9.788], [4.489, 12.471, 0.65], [3.847, 4.391, 4.77], [13.667, 4.682, 10.427], [5.134, 3.061, 8.71], [1.276, 8.902, 6.139], [2.288, 7.494, 2.995], [1.961, 2.431, 9.4], [6.273, 10.855, 11.863], [9.086, 9.749, 9.493], [6.622, 2.084, 1.873], [2.3, 10.432, 11.889], [10.794, 0.078, 5.556], [1.481, 7.464, 9.534], [10.37, 2.123, 0.981], [13.633, 10.73, 9.448], [8.283, 0.944, 8.408], [8.342, 5.037, 8.504], [12.026, 7.894, 11.41], [6.0, 7.354, 3.49], [11.817, 2.809, 8.086], [9.444, 10.671, 4.367], [0.991, 2.487, 12.901], [10.263, 5.081, 5.72], [7.37, 12.141, 7.211], [4.428, 7.026, 11.462], [3.118, 1.757, 2.271], [11.807, 10.535, 1.524], [13.712, 12.826, 12.955], [10.436, 11.312, 12.346], [2.021, 12.578, 4.085], [4.483, 0.32, 5.903], [12.376, 3.599, 3.188], [7.772, 7.625, 12.783], [12.009, 7.615, 7.75], [4.413, 2.402, 12.403], [5.049, 6.703, 7.796], [5.252, 10.573, 4.526], [8.021, 10.303, 1.303], [11.164, 13.275, 9.524]]}}, "run_times": ["melt and quench on a learned NEP in LAMMPS, and an anneal on PET-MAD-S 1.6, 6 runs (100 atoms): 879 to 1,271 s each on 4 vCPUs (AMD EPYC).", "r²SCAN+rVV10 relaxation in VASP, 6 runs (100 atoms): 599 to 1,491 s each on 16 vCPUs (AMD EPYC, Intel Xeon).", "r²SCAN response to a field in VASP, 4 runs (100 atoms): 952 to 1,137 s each on 16 vCPUs (Intel Xeon).", "r²SCAN+rVV10 force constants in VASP, 4 runs (100 atoms): 426 to 960 s each on 16 vCPUs (AMD EPYC, Intel Xeon).", "r²SCAN+rVV10 elastic constants in VASP, 6 runs (100 atoms): 595 to 1,159 s each on 16 vCPUs (AMD EPYC, Intel Xeon).", "HSE06 levels in VASP, 4 runs (100 atoms): 144 to 221 s each on 16 vCPUs (AMD EPYC, Intel Xeon).", "r²SCAN optical spectrum in VASP, 4 runs (100 atoms): 330 to 411 s each on 16 vCPUs (Intel Xeon)."]}